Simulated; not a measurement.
{"series": "A vacancy of O (3-fold in the interior), in a stack of orthorhombic Hf₀.₅Zr₀.₅O₂ between TiN(111) electrodes, by its depth", "what_changes": "its depth", "about": "These values are gathered from the members' own records, and the series may have further members that aren't given here. A pair of members is compared in the methods that have both. The methods disagree on it if two put it in opposite orders, each by more than any stated margin, and it's otherwise too close to tell if one is within that margin. Signs are counted likewise. A percentage is null where the mean size is within the margin. Agreement between methods doesn't show that they're right.", "quantities": [{"quantity": "the formation energy at the electrode's Fermi level, with atoms from their elements, in eV", "methods_and_checks": ["Plane-wave PAW DFT, with waves that fade out about a cutoff of 510 eV and end at 561, a shifted 2×2×1 k-mesh and 0.2 eV of Gaussian smearing, extrapolated to none. The meta-GGA r²SCAN relaxed all the atoms, and so did the screened hybrid HSE06 for a defect that was put over 3.5 Å into the oxide. The other values, with the meta-GGA LAK's and the GGA PBEsol's, are single points on r²SCAN's structures. Each functional's last run had a search for lower electronic states, and a free spin unless a note says otherwise. A hybrid gives the oxide the widest gap of these, and is the least suited to the metal. Against 10 measured barriers for electrons, in stacks with stoichiometric interfaces, HSE06 was 1.34 eV off on average (42% of their size), mostly too low. That failed our check, as it did no better between like cases than predicting no change. Against 8 measured barriers for electrons, in stacks with oxidised interfaces, HSE06 was 0.80 eV off on average (25% of their size), mostly too low. That failed our check, as it did no better between like cases than predicting no change. A defect's shift of the barrier had the measured sign in 9 of 9 cases in HSE06, as a median over sites, though 7 of those medians were under 0.1 eV. No formation energy or size of a shift was checked. The cell is neutral, so any charge on the defect comes from the electrodes, whose Fermi level sets it. Every value is for this cell's 6.3 × 10¹³ defects per cm², with no correction to a lone defect. Inside the oxide that density favours smaller charges, lowers a positive defect's levels and raises a negative one's. No value has vibrations or temperature."], "members": [{"member": "1.1 Å from the electrode's outer plane at interface 1, where O142 had three Ti and one Zr", "note": "In HSE06, LAK, r²SCAN and PBEsol the oxide's inner atoms hold a little charge at the Fermi level, in the tails of the electrode's states or in states of their own. With a free spin HSE06 makes a false magnet of this electrode (0.10 μB on its average atom), so its values here have no spin.", "HSE06": 5.52, "LAK": 5.58, "r²SCAN": 5.72, "PBEsol": 5.48}, {"member": "4.4 Å from the electrode's outer plane at interface 1, in the orthorhombic Hf₀.₅Zr₀.₅O₂, where O186 had two Hf and one Zr", "note": "The functionals give it different charges, as the electrode's gain shows, and so different shifts. The barrier's shift is this form's, and not the defect's in general. In r²SCAN another form is 0.04 eV higher, and at this cell's density shifts it by +0.01 eV instead of +0.14. In LAK and r²SCAN the oxide's inner atoms hold a little charge at the Fermi level, in the tails of the electrode's states or in states of their own. With a free spin HSE06 makes a false magnet of this electrode (0.10 μB on its average atom), which its values here include. In HSE06, LAK and r²SCAN the spins of far atoms differ from the clean stack's, which adds noise to that energy.", "HSE06": 5.89, "LAK": 6.01, "r²SCAN": 6.08}, {"member": "6.8 Å from the electrode's outer plane at interface 1, in the orthorhombic Hf₀.₅Zr₀.₅O₂, where O214 had two Zr and one Hf", "note": "In LAK and r²SCAN the oxide's inner atoms hold a little charge at the Fermi level, in the tails of the electrode's states or in states of their own. In LAK and r²SCAN the spins of far atoms differ from the clean stack's, which adds noise to that energy.", "LAK": 6.5, "r²SCAN": 6.59}, {"member": "8.6 Å from the electrode's outer plane at interface 2, in the orthorhombic Hf₀.₅Zr₀.₅O₂, where O256 had two Hf and one Zr", "note": "Its charge state is 0 in HSE06. In LAK and r²SCAN the oxide's inner atoms hold a little charge at the Fermi level, in the tails of the electrode's states or in states of their own. With a free spin HSE06 makes a false magnet of this electrode (0.10 μB on its average atom), which its values here include. In LAK and r²SCAN the spins of far atoms differ from the clean stack's, which adds noise to that energy.", "HSE06": 6.42, "LAK": 6.6, "r²SCAN": 6.68}, {"member": "3.6 Å from the electrode's outer plane at interface 2, in the orthorhombic Hf₀.₅Zr₀.₅O₂, where O325 had two Hf and one Zr", "note": "In LAK and r²SCAN the oxide's inner atoms hold a little charge at the Fermi level, in the tails of the electrode's states or in states of their own. With a free spin HSE06 makes a false magnet of this electrode (0.10 μB on its average atom), which its values here include. In HSE06 and LAK the spins of far atoms differ from the clean stack's, which adds noise to that energy.", "HSE06": 6.21, "LAK": 6.22, "r²SCAN": 6.42}, {"member": "1.4 Å from the electrode's outer plane at interface 2, where O355 had three Ti and two Hf", "note": "In HSE06, LAK, r²SCAN and PBEsol the oxide's inner atoms hold a little charge at the Fermi level, in the tails of the electrode's states or in states of their own. With a free spin HSE06 makes a false magnet of this electrode (0.10 μB on its average atom), so its values here have no spin. In LAK and r²SCAN the spins of far atoms differ from the clean stack's, which adds noise to that energy.", "HSE06": 5.11, "LAK": 5.28, "r²SCAN": 5.38, "PBEsol": 5.22}], "agreement": {"margin": 0.05, "all methods": {"on_each_member's_sign": {"agree": 6, "disagree": 0}, "on_each_pair's_order": {"agree": 15, "disagree": 0}}, "r²SCAN against LAK": {"on_each_member's_sign": {"agree": 6, "disagree": 0}, "on_each_pair's_order": {"agree": 15, "disagree": 0}, "mean_difference": 0.113, "mean_absolute_difference_as_percent_of_the_mean_size": 1.9, "mean_absolute_difference_in_changes_between_members_as_percent_of_their_mean_size": 8.8}, "HSE06 against LAK": {"on_each_member's_sign": {"agree": 5, "disagree": 0}, "on_each_pair's_order": {"agree": 10, "disagree": 0}, "mean_difference": -0.108, "mean_absolute_difference_as_percent_of_the_mean_size": 1.8, "mean_absolute_difference_in_changes_between_members_as_percent_of_their_mean_size": 13.7}, "PBEsol against LAK": {"on_each_member's_sign": {"agree": 2, "disagree": 0}, "on_each_pair's_order": {"agree": 1, "disagree": 0}, "mean_difference": -0.08, "mean_absolute_difference_as_percent_of_the_mean_size": 1.5, "mean_absolute_difference_in_changes_between_members_as_percent_of_their_mean_size": 13.3}}}, {"quantity": "the shift of the electron barrier at the nearer interface, in eV", "methods_and_checks": ["Plane-wave PAW DFT, with waves that fade out about a cutoff of 510 eV and end at 561, a shifted 2×2×1 k-mesh and 0.2 eV of Gaussian smearing, extrapolated to none. The meta-GGA r²SCAN relaxed all the atoms, and so did the screened hybrid HSE06 for a defect that was put over 3.5 Å into the oxide. The other values, with the meta-GGA LAK's and the GGA PBEsol's, are single points on r²SCAN's structures. Each functional's last run had a search for lower electronic states, and a free spin unless a note says otherwise. A hybrid gives the oxide the widest gap of these, and is the least suited to the metal. Against 10 measured barriers for electrons, in stacks with stoichiometric interfaces, HSE06 was 1.34 eV off on average (42% of their size), mostly too low. That failed our check, as it did no better between like cases than predicting no change. Against 8 measured barriers for electrons, in stacks with oxidised interfaces, HSE06 was 0.80 eV off on average (25% of their size), mostly too low. That failed our check, as it did no better between like cases than predicting no change. A defect's shift of the barrier had the measured sign in 9 of 9 cases in HSE06, as a median over sites, though 7 of those medians were under 0.1 eV. No formation energy or size of a shift was checked. The cell is neutral, so any charge on the defect comes from the electrodes, whose Fermi level sets it. Every value is for this cell's 6.3 × 10¹³ defects per cm², with no correction to a lone defect. Inside the oxide that density favours smaller charges, lowers a positive defect's levels and raises a negative one's. No value has vibrations or temperature."], "members": [{"member": "1.1 Å from the electrode's outer plane at interface 1, where O142 had three Ti and one Zr", "note": "In HSE06, LAK, r²SCAN and PBEsol the oxide's inner atoms hold a little charge at the Fermi level, in the tails of the electrode's states or in states of their own. With a free spin HSE06 makes a false magnet of this electrode (0.10 μB on its average atom), so its values here have no spin.", "HSE06": -0.03, "LAK": -0.02, "r²SCAN": -0.02, "PBEsol": -0.02}, {"member": "4.4 Å from the electrode's outer plane at interface 1, in the orthorhombic Hf₀.₅Zr₀.₅O₂, where O186 had two Hf and one Zr", "note": "The functionals give it different charges, as the electrode's gain shows, and so different shifts. The barrier's shift is this form's, and not the defect's in general. In r²SCAN another form is 0.04 eV higher, and at this cell's density shifts it by +0.01 eV instead of +0.14. In LAK and r²SCAN the oxide's inner atoms hold a little charge at the Fermi level, in the tails of the electrode's states or in states of their own. With a free spin HSE06 makes a false magnet of this electrode (0.10 μB on its average atom), which its values here include. In HSE06, LAK and r²SCAN the spins of far atoms differ from the clean stack's, which adds noise to that energy.", "HSE06": 0.14, "LAK": 0.04, "r²SCAN": 0.14}, {"member": "3.6 Å from the electrode's outer plane at interface 2, in the orthorhombic Hf₀.₅Zr₀.₅O₂, where O325 had two Hf and one Zr", "note": "In LAK and r²SCAN the oxide's inner atoms hold a little charge at the Fermi level, in the tails of the electrode's states or in states of their own. With a free spin HSE06 makes a false magnet of this electrode (0.10 μB on its average atom), which its values here include. In HSE06 and LAK the spins of far atoms differ from the clean stack's, which adds noise to that energy.", "HSE06": 0.04, "LAK": 0.06, "r²SCAN": 0.06}, {"member": "1.4 Å from the electrode's outer plane at interface 2, where O355 had three Ti and two Hf", "note": "In HSE06, LAK, r²SCAN and PBEsol the oxide's inner atoms hold a little charge at the Fermi level, in the tails of the electrode's states or in states of their own. With a free spin HSE06 makes a false magnet of this electrode (0.10 μB on its average atom), so its values here have no spin. In LAK and r²SCAN the spins of far atoms differ from the clean stack's, which adds noise to that energy.", "HSE06": 0.02, "LAK": 0.01, "r²SCAN": 0.01, "PBEsol": 0.02}], "agreement": {"margin": 0.02, "all methods": {"on_each_member's_sign": {"agree": 2, "disagree": 0, "too_close_to_tell": 2}, "on_each_pair's_order": {"agree": 4, "disagree": 0, "too_close_to_tell": 2}}, "LAK against HSE06": {"on_each_member's_sign": {"agree": 2, "disagree": 0, "too_close_to_tell": 2}, "on_each_pair's_order": {"agree": 4, "disagree": 0, "too_close_to_tell": 2}, "mean_difference": -0.02, "mean_absolute_difference_as_percent_of_the_mean_size": 60.9, "mean_absolute_difference_in_changes_between_members_as_percent_of_their_mean_size": 71.7}, "r²SCAN against HSE06": {"on_each_member's_sign": {"agree": 2, "disagree": 0, "too_close_to_tell": 2}, "on_each_pair's_order": {"agree": 5, "disagree": 0, "too_close_to_tell": 1}, "mean_difference": 0.005, "mean_absolute_difference_as_percent_of_the_mean_size": 17.4, "mean_absolute_difference_in_changes_between_members_as_percent_of_their_mean_size": 18.9}, "PBEsol against HSE06": {"on_each_member's_sign": {"agree": 0, "disagree": 0, "too_close_to_tell": 2}, "on_each_pair's_order": {"agree": 1, "disagree": 0}, "mean_difference": 0.005, "mean_absolute_difference_as_percent_of_the_mean_size": 20.0, "mean_absolute_difference_in_changes_between_members_as_percent_of_their_mean_size": 20.0}}}]}